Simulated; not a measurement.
{"material": "amorphous Si₅₄B₂₁Al₁₆Y₉ oxynitride with 47% N", "family": "silicate glasses and oxynitrides", "design": {"base": "Si", "second": "Y", "second_percent": 9, "third": "B", "third_percent": 21, "fourth": "Al", "fourth_percent": 16, "nitrogen": 47}, "nominal_atomic_percent": {"Al": 6.58, "B": 8.63, "N": 27.68, "O": 31.22, "Si": 22.19, "Y": 3.7}, "method": "The learned potential PET-MAD-S 1.6 cooled 6 melts of about 101 atoms (starting temperature 3900 to 4300 K) at 110 to 120 K/ps, with its pressure corrected to DFT's, to 45% of their starting temperature, and then to 300 K in a few ps. r²SCAN+rVV10 then relaxed each glass's atoms and volume at 0 K. Springs kept the hot anions from pairing. So fast a quench leaves more disorder than a real glass has, and the composition may really crystallise or unmix. VASP then calculated the cells in r²SCAN+rVV10 at one k-point, without spin. A cell counts as relaxed if no force is over 0.15 eV/Å. A learned potential proposes how the ions follow a strain or a field, and directions in which it slides are pinned. That can leave one cell's modulus a fifth too high. The moduli are Voigt's averages, an upper bound. Neighbours are counted within 1.32 times the cation's usual distance to its three nearest anions, and their means are over the cations. The mean bond length averages each kind of bond's median. The formation energy is from the elements' crystals and molecules, whose runs had their own cutoff and k-meshes, with no correction. The electrons' responses are plain r²SCAN's. The spectrum is of independent electrons on a finer mesh, with the empty bands raised by HSE06's shift. Tauc's line is fitted where α is 30,000 to 200,000 per cm, and no gap is given where it ends well below the cells' lowest transitions. The index is at 633 nm, from ε∞ in a finite field, with that spectrum's dispersion.", "check_against_measurements": {"summary": "Against measurements on dense films and bulk glasses of oxides and oxynitrides, this method's mean error, and its root-mean-square error in a change, were: density 1% low and 5% (45 cases); Young's modulus 18% low and 21% (29 cases); index 1% high and 3% (34 cases); dielectric constant κ 3% low and 37% (76 cases); Tauc gap 13% low and 23% (31 cases, and 1 with no value). Over amorphous materials of all sorts, they were 1% high and 2% for 50 bond lengths, and 1% high and 13% for 53 coordination numbers. No formation energy or thermal conductivity was compared.", "properties": {"density": {"bar": "met", "least_change_taken_as_resolved": "12%"}, "Young's modulus": {"bar": "missed, with an error in a change of 21% (23% among films), against a bar of 11% and 64% for predicting no change", "least_change_taken_as_resolved": "26%"}, "refractive index": {"bar": "missed, with an error in a change of 4.1% among films, against a bar of 3.5% and 19% for predicting no change", "least_change_taken_as_resolved": "7%"}, "dielectric constant κ": {"bar": "missed, with an error in a change of 37% (45% among films), against a bar of 15% and 90% for predicting no change", "least_change_taken_as_resolved": "45%"}, "Tauc gap": {"bar": "missed, with an error in a change of 23%, against a bar of 9% and 39% for predicting no change", "least_change_taken_as_resolved": "26%"}, "mean bond length": {"bar": "missed, with an error in a change of 2.7% among films, against a bar of 2% and 22% for predicting no change", "least_change_taken_as_resolved": "4%"}, "mean coordination number": {"bar": "missed, with an error in a change of 13% (15% among films), against a bar of 10% and 69% for predicting no change", "least_change_taken_as_resolved": "17%"}}}, "caution": "Some of these results are doubtful; see the notes after them.", "density_g_per_cm3": {"mean": 2.932, "standard_error": 0.039, "cells": 6}, "youngs_modulus_gpa": {"mean": 125.071, "standard_error": 4.948, "cells": 6}, "refractive_index": {"mean": 1.812, "standard_error": 0.013, "cells": 4}, "static_dielectric_constant": {"mean": 7.787, "standard_error": 0.411, "cells": 4}, "tauc_gap_ev": {"mean": 4.735, "standard_error": 0.137, "cells": 4}, "mean_coordination": {"mean": 3.996, "standard_error": 0.022, "cells": 6}, "mean_bond_length_angstrom": {"mean": 1.768, "standard_error": 0.004, "cells": 6}, "formation_energy_ev_per_atom": {"mean": -2.047, "standard_error": 0.012, "cells": 6}, "reuss_lower_bound_on_youngs_modulus_gpa": 112.906, "neighbours": {"Al": {"N": {"number": 1.775, "median_distance_angstrom": 1.878}, "O": {"number": 2.375, "median_distance_angstrom": 1.78}}, "B": {"N": {"number": 1.904, "median_distance_angstrom": 1.445}, "O": {"number": 0.981, "median_distance_angstrom": 1.39}}, "N": {"Al": {"number": 0.423, "median_distance_angstrom": 1.878}, "B": {"number": 0.589, "median_distance_angstrom": 1.445}, "Si": {"number": 1.774, "median_distance_angstrom": 1.72}, "Y": {"number": 0.381, "median_distance_angstrom": 2.454}}, "O": {"Al": {"number": 0.503, "median_distance_angstrom": 1.78}, "B": {"number": 0.27, "median_distance_angstrom": 1.39}, "Si": {"number": 1.291, "median_distance_angstrom": 1.644}, "Y": {"number": 0.386, "median_distance_angstrom": 2.356}}, "Si": {"N": {"number": 2.207, "median_distance_angstrom": 1.72}, "O": {"number": 1.807, "median_distance_angstrom": 1.644}}, "Y": {"N": {"number": 2.909, "median_distance_angstrom": 2.454}, "O": {"number": 3.318, "median_distance_angstrom": 2.356}}}, "spectrum": {"note": "Near and below the gap it includes the defect states that so fast a quench leaves.", "photon_energy_ev": [3.7, 4.2, 4.7, 5.2, 5.7, 6.2, 6.7, 7.2, 7.7], "epsilon_2": [0.0, 0.014, 0.043, 0.166, 0.341, 0.636, 1.128, 1.506, 1.99]}, "notes_on_the_results": {"known_limit": "Over the 6 cells of amorphous Si₅₄B₂₁Al₁₆Y₉ oxynitride with 47% N, 7 of the 52 B atoms have only two neighbours. The learned potential's fast quench often leaves such atoms, so boron's coordination here, and the properties that depend on it, needn't be a real glass's.", "remarks": ["HSE06's highest filled and lowest empty levels at Γ, which may be a defect's, lie 3.91, 4.57, 4.41, 4.77 eV apart in the cells. It puts the six levels on each side of the gap 0.97 eV further apart, on average, than r²SCAN does.", "Tauc's line is fitted to the cells' mean r²SCAN spectrum of independent electrons, raised by that much, where α is 30,000 to 200,000 cm⁻¹. α first reaches 10,000 cm⁻¹ at 5.00 eV and 100,000 cm⁻¹ at 6.30 eV.", "The cells' own indices are 1.819, 1.839, 1.811, 1.778, and those cells' mean density is 2.949 g/cm³."]}, "run_times": ["melt and quench on the learned potential PET-MAD-S 1.6 (with VASP's single points, to correct its pressure), 6 runs (100 to 102 atoms): 5,002 to 6,083 s each on 4 vCPUs (AMD EPYC, Intel Xeon).", "r²SCAN+rVV10 relaxation in VASP, 6 runs (100 to 102 atoms): 202 to 717 s each on 16 vCPUs (AMD EPYC, Intel Xeon).", "r²SCAN response to a field in VASP, 4 runs (100 to 102 atoms): 658 to 1,582 s each on 16 vCPUs (AMD EPYC, Intel Xeon).", "r²SCAN+rVV10 force constants in VASP, 4 runs (100 to 102 atoms): 645 to 818 s each on 16 vCPUs (AMD EPYC, Intel Xeon).", "r²SCAN+rVV10 elastic constants in VASP, 6 runs (100 to 102 atoms): 588 to 1,280 s each on 16 vCPUs (AMD EPYC, Intel Xeon).", "HSE06 levels in VASP, 4 runs (100 to 102 atoms): 114 to 254 s each on 16 vCPUs (AMD EPYC, Intel Xeon).", "r²SCAN optical spectrum in VASP, 4 runs (100 to 102 atoms): 377 to 656 s each on 16 vCPUs (AMD EPYC, Intel Xeon)."]}